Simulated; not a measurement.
{"formula": "InGa2N3", "space_group": "Cmc2_1", "property": "point defect", "of": {"defect": "Ga vacancy"}, "method": {"name": "HSE06 supercell at one k-point, with the atoms held where r²SCAN left them after a search in PBEsol, and corrected for its size", "program": "VASP 6.6.1, with our DFT code for the band gap and the permittivities, and pydefect 0.10.1 for the correction", "known_error": "This sort of defect wasn't checked systematically, but donors' levels deeper than 0.1 eV were 0.3 eV from measured ones on average, and anion vacancies' 0.5 eV."}, "notes": ["Charges from +3 to −3 were calculated, in a supercell of 72 atoms whose images lie 9.9 Å apart. There, at one mean-value k-point, away from Γ, VASP relaxed 53 defect structures with PBEsol, and then, with r²SCAN, the best at each charge that the defect held. A relaxation stops, often at its first step in the second functional, once it is predicted to gain under 4 meV more in the first or 8 meV in the second, and that gain is counted. One that runs out of steps may have up to 50 meV left. The size correction (after Kumagai and Oba) uses a static permittivity of 10.6 to 12.0 by axis.", "At a charge of −1 or above, the vacancy's holes can bond the anions around it in many ways. So further starting structures brought those anions together, or moved one towards the empty site. The most promising new structures, if any, were also relaxed in r²SCAN, and count where it finds them clearly lower. A still lower one isn't ruled out.", "The remaining notes are on the crystal's structure and ground state.", "The gap in r²SCAN is typically 20 to 30% too narrow, by our tests."], "caution": "Some of these results are doubtful; see the notes after them.", "values": {"host_band_gap_eV": 2.16, "stable_charges": [3, 2, 1, -1, -2], "further_charges_may_be_stable": true, "transition_levels": [{"charges": "+3/+2", "above_valence_band_eV": 0.62, "below_conduction_band_eV": 1.54}, {"charges": "+2/+1", "above_valence_band_eV": 1.12, "below_conduction_band_eV": 1.04}, {"charges": "+1/-1", "above_valence_band_eV": 1.54, "below_conduction_band_eV": 0.63}, {"charges": "-1/-2", "above_valence_band_eV": null, "below_conduction_band_eV": null}]}, "structure": {"cell": {"a": 9.919, "b": 5.72, "c": 5.335}, "sites": [["In", "4a", 0, 0.1751, 0], ["Ga", "8b", 0.1705, 0.3366, 0.4968], ["N", "4a", 0, 0.1926, 0.5935], ["N", "8b", 0.1804, 0.3467, 0.1304]], "relaxed_in": "r²SCAN", "starting_structure": "a calculated one from the Materials Project"}, "ground_state": {"method": "r²SCAN", "program": "our DFT code", "energy_above_hull_meV_per_atom": 12, "magnetic_order": "none"}, "notes_on_the_results": {"notes": ["VASP then ran HSE06 on eight of the defect's structures and on the perfect cell, with the atoms held. Those are the states that were stable in r²SCAN or might become so, and the hybrid hasn't tested any other charge. The valence-band top is the perfect cell's highest level, moved by r²SCAN's step from its k-point to the true top, and the gap of 2.2 eV is HSE06's by our DFT code.", "A hybrid can put a charge's structures and spins in another order than r²SCAN does, and tends to favour bonds between anions. So any other one that r²SCAN had relaxed was to be repeated too, if by r²SCAN's differences of energy it would come within 0.2 eV of being stable in HSE06, or within 0.8 eV where it has more such bonds than r²SCAN's choice. That added one run, at a charge of 0, but that changes none of the stable states.", "As the Fermi level rises through the gap, the defect's charge goes from +3 to +2, then +1, then −1, then −2. (+3/+2) lies 0.62 eV above the valence-band top and 1.54 eV below the conduction-band bottom. (+2/+1) lies 1.12 eV above the valence-band top and 1.04 eV below the conduction-band bottom. (+1/−1) lies 1.54 eV above the valence-band top and 0.63 eV below the conduction-band bottom. It takes more than one electron at once, but there the charge 0 lies 0.10 eV higher, so near that a negative U isn't shown.", "At a charge of −2, with one unpaired electron and 71% of the atoms' spin on one N, its 4 nearest N (at first 1.95 Å away) move about 0.2 Å outwards. At a charge of −1, with two unpaired electrons and 77% of the atoms' spin on three N, its 4 nearest N (at first 1.95 Å away) move about 0.15 Å outwards. At a charge of +1, one N atom nearby moves 2.2 Å, into the empty site, and then has 3 N at 1.51 to 1.57 Å. At a charge of +2, with one unpaired electron and 52% of the atoms' spin on one N, one N atom nearby moves 2.4 Å, into the empty site, and then has 3 N at 1.44 Å. At a charge of +3, one N atom nearby moves 2.6 Å, into the empty site, and then has 3 N at 1.38 Å.", "At a charge of +3, HSE06 leaves a force of 1.1 eV/Å, net of any in the perfect cell, on an atom, so that state might gain up to some tenths of an eV by relaxing.", "Each charge's spin was chosen at a k-point that splits degenerate levels, and in PBEsol unless another came close there, so a higher one may be the true one. At a charge of +1, +2 and +3 it has in effect become N on Ga's site beside a vacancy of N. No barrier to that change was calculated, so a plain vacancy may persist, with other levels. Only the nearest neighbours are listed, so longer bonds may be left out.", "The closed shell at a charge of −3 didn't come out stable, but may be, since in r²SCAN the size correction and the valence-band top's move to HSE06's come to over two thirds of its level's height.", "The study in r²SCAN has these doubts, which the hybrid hasn't tested. With the Fermi level at the conduction-band bottom, In on Ga's site and a distant vacancy of In together may cost less, so there this vacancy may turn into such a pair.", "The charge −1 is stable by only 0.07 eV, which is within this method's error, so it may not be stable at all.", "Separate calculations, on this crystal or similar ones, suggest that, at a charge of −2 or −3, the vacancy may have a lower structure than this search found, in which an atom of another element has left its own site for the empty one. So the values that this is estimated to change most aren't given, and others may be off by some tenths of an eV. The other values and notes are for the structures that were found, which may persist behind a barrier that wasn't calculated."]}, "run_times": {"this_property": ["Our DFT code, r²SCAN single point (12 atoms, 72 k-points): 5 s on 4 vCPUs (Intel Xeon 6975P-C).", "Our DFT code, HSE06 single point (12 atoms, 90 k-points): 46 s on 16 vCPUs (AMD EPYC).", "Our DFT code, r²SCAN single point with band energies (12 atoms, 150 k-points, bands at 4 k-points): 10 s on 4 vCPUs (AMD EPYC 9R45).", "Our DFT code, r²SCAN DFPT Γ-point phonons, permittivity and Born charges with their ground state (12 atoms, 144 k-points, 576-point k-mesh for the density and further k-points of its own for the field's response): 6.2 min on 4 vCPUs (AMD EPYC).", "pydefect, finite-size charge corrections, 71 runs: 2 to 6 s each on 4 vCPUs, summing to 3.0 min.", "Its runs, timed or not, include those on the perfect crystal, and the semilocal search for the defect's structures."]}}